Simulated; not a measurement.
{"formula": "Sr2LaAg2", "space_group": "P4/mbm", "property": "Bader charges", "method": {"name": "r²SCAN, with Bader's analysis of the density", "program": "our DFT code", "known_error": "In our tests on over 100 crystals, our DFT code's and VASP's mean charges of an element differed by 0.01 e in the median, and by about 0.3 e at most, in perchlorates, where our DFT code's match a calculation with all the electrons."}, "notes": ["A Bader charge is not an oxidation state: in a salt it's usually smaller, and in an alloy it also counts how the atoms share the space.", "Our own script averages the atoms' charges, and gives any maximum of the density on a bond between two like atoms of a non-metal or metalloid to those atoms.", "Electrons between the atoms, as in an electride, count as an atom's unless the density has a maximum there."], "values": {"mean_charges_e": {"Sr": 1.23, "La": 0.48, "Ag": -1.47}, "mean_basin_volumes_Å3": {"Sr": 23.1, "La": 40.4, "Ag": 39.4}}, "structure": {"cell": {"a": 8.294, "c": 4.807}, "sites": [["Sr", "4g", 0.1683, 0.6683, 0], ["La", "2b", 0, 0, 0.5], ["Ag", "4h", 0.3765, 0.8765, 0.5]], "relaxed_in": "r²SCAN", "starting_structure": "a calculated one from the Alexandria database"}, "ground_state": {"method": "r²SCAN", "program": "our DFT code", "energy_above_hull_meV_per_atom": 56, "magnetic_order": "none"}, "run_times": {"this_property": ["Our DFT code, r²SCAN single point with Bader charges (10 atoms, 252 k-points): 29 s on 4 vCPUs (AMD EPYC)."]}}